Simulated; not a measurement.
{"formula": "Tl2Cu2GeTe4", "space_group": "Fmm2", "property": "relaxed structure and formation energy", "method": {"name": "r²SCAN+rVV10", "program": "our DFT code"}, "notes": ["A learned potential took the relaxation's first steps, and DFT finished it. No distortion of lower symmetry was looked for, except any that an order of spins or orbitals brings, so the crystal may be unstable against one.", "The values with spin–orbit coupling rest on a further run, with no atom moved. All the others leave it out. In our tests on six compounds, our DFT code and VASP differed by 0.01 eV per atom on average in the coupling's effect on the formation energy.", "The hull is built from a list of measured and predicted phases of these elements, in the same method. Most of those were relaxed by a learned potential and then loosely by DFT, which in a few left the potential's cell as it was.", "In our tests the cohesive energies of 22 transition metals missed by 0.4 eV per atom on average, and a compound carries its elements' errors in proportion.", "Without spin–orbit coupling, which lowers free atoms of Tl, Pb, Bi and Po, the cohesive energy is too high.", "A label such as Te1 counts that element's sites, in the structure's order.", "Our list of phases has no other structure of this formula, so none was compared.", "r²SCAN+rVV10 puts Cu's and Ag's filled d levels too high, so such a compound's gap is typically 0.6 to 1.1 eV too narrow, and can close."], "caution": "Some of these results are doubtful; see the notes after them.", "structure": {"cell": {"a": 11.61, "b": 12.037, "c": 7.017}, "sites": [["Tl", "8b", 0.25, 0.25, 0], ["Cu", "8d", 0.1137, 0, 0.0851], ["Ge", "4a", 0, 0, 0.5024], ["Te", "8c", 0, 0.1654, 0.2553], ["Te", "8d", 0.1762, 0, 0.7357]], "relaxed_in": "r²SCAN+rVV10", "before_relaxation": {"source": "a calculated one, made by putting other elements into a structure from the Materials Project or the Crystallography Open Database and relaxing it with the learned potential PET-OMat", "space_group": "Fmm2", "cell": {"a": 11.753, "b": 12.285, "c": 7.143}, "sites": [["Tl", "8b", 0.25, 0.25, 0], ["Cu", "8d", 0.1122, 0, 0.0758], ["Ge", "4a", 0, 0, 0.5012], ["Te", "8c", 0, 0.1617, 0.2501], ["Te", "8d", 0.1782, 0, 0.7306]]}}, "values": {"formation_energy_eV_per_atom": -0.18, "energy_above_hull_meV_per_atom": 21, "cohesive_energy_eV_per_atom": 3.18, "band_gap_eV": 0.0, "states_at_fermi_level_per_eV_per_atom": 0.018, "unenhanced_sommerfeld_coefficient_mJ_per_K2_per_mol_of_atoms": 0.04, "density_g_per_cm3": 7.58, "volume_Å3_per_atom": 27.24, "magnetic_order": "none", "formation_energy_with_spin_orbit_eV_per_atom": -0.149, "band_gap_with_spin_orbit_eV": 0.0, "states_at_fermi_level_with_spin_orbit_per_eV_per_atom": 0.02, "dimensions_of_bonding": 3, "is_polar": true, "nearest_neighbours_Å": {"Cu–Te": 2.56, "Ge–Te": 2.62, "Tl–Cu": 3.45}, "neighbours": {"Tl": "2 Cu at 3.45 Å, 2 Tl at 3.51 Å and 8 Te at 3.52 to 3.64 Å", "Cu": "4 Te (1 at 2.56, 1 at 2.66 and 2 at 2.67 Å), 1 Cu at 2.64 Å, 1 Ge at 3.21 Å and 2 Tl at 3.45 Å", "Ge": "4 Te (2 at 2.62 and 2 at 2.64 Å) [GeTe₄ tetrahedron, angles 98 to 114°]", "Te1": "1 Ge at 2.64 Å, 2 Cu at 2.67 Å and 4 Tl (2 at 3.52 and 2 at 3.56 Å)", "Te2": "2 Cu at 2.56 and 2.66 Å, 1 Ge at 2.62 Å and 4 Tl (2 at 3.54 and 2 at 3.64 Å)"}, "lowest_mixture_of_other_formulas": [{"formula": "Tl3GeTe3", "space_group": "P-1", "share_of_atoms": 0.415, "formation_energy_eV_per_atom": -0.284, "structure_is_from": "the Materials Project"}, {"formula": "Cu3GeTe4", "space_group": "I-42m", "share_of_atoms": 0.356, "formation_energy_eV_per_atom": -0.117, "structure_is_by_analogy": true}, {"formula": "TlCu2Te2", "space_group": "I4/mmm", "share_of_atoms": 0.222, "formation_energy_eV_per_atom": -0.184, "structure_is_from": "the Materials Project"}, {"formula": "Ge", "share_of_atoms": 0.007}], "energy_above_that_mixture_meV_per_atom": 21}, "notes_on_the_results": {"notes": ["The states at the Fermi level are averaged over about 0.1 eV. The mesh of k-points doesn't resolve so few, so they and the Sommerfeld coefficient are only rough.", "Through its 8 Te, Tl shares faces with 2 Tl and 2 Cu, edges with 4 Tl, 2 Cu and 2 Ge, and corners with 8 Tl, 6 Cu and 4 Ge. Through its 4 Te, Cu shares faces with 2 Tl, edges with 2 Tl, 1 Cu and 1 Ge, and corners with 6 Tl, 2 Cu (Cu–Te–Cu 130°) and 2 Ge. Through its 4 Te, Ge shares edges with 4 Tl and 2 Cu, and corners with 8 Tl and 4 Cu.", "The formation energy is relative to hcp Tl, fcc Cu, diamond Ge and trigonal Te.", "No moments survive from a start with parallel spins.", "Any gap is under 0.05 eV, as the valence and conduction bands touch or nearly do.", "With spin–orbit coupling any gap is at most 0.05 eV."], "on_the_method": {"known_error": "On compounds with a large volume per atom in our tests, it missed measured formation enthalpies by 0.06 eV per atom and volumes by 1.7% on average. Its competing phases and elements may have used any of our builds. Put on one zero, their energies agreed within 0.13 meV per atom in nine of ten, but about one magnetic run in fifty ended in another state."}}, "run_times": {"relaxation_and_ground_state": ["Our DFT code, r²SCAN+rVV10 single point, 4 runs (9 atoms): from 12 s (45 k-points, light settings) to 33 s (6×6×6 k-mesh) on 4 vCPUs (Intel Xeon), summing to 83 s.", "Our DFT code, r²SCAN+rVV10 relaxation, 3 runs (9 atoms): from 13 s (72 k-points, 8 steps) to 22 s (189 k-points, 5 steps) on 16 vCPUs (Intel Xeon), summing to 50 s.", "Our DFT code, r²SCAN+rVV10 single point with band energies, 2 runs (9 atoms, 105 k-points): 22 s (bands at 97 k-points) and 1.9 min (bands at 541 k-points) on 16 vCPUs (Intel Xeon).", "Our DFT code, r²SCAN+rVV10 single point with band energies, 2 runs (9 atoms, 105 k-points): 18 s (bands at 10 k-points) and 32 s (bands at 29 k-points) on 4 vCPUs (Intel Xeon).", "Our DFT code, r²SCAN+rVV10 single point with density of states (9 atoms, 105 k-points, 840-point k-mesh for the density of states): 20 s on 16 vCPUs (Intel Xeon).", "Our DFT code, r²SCAN+rVV10+SOC single point with density of states (9 atoms, 105 k-points, 840-point k-mesh for the density of states): 3.4 min on 16 vCPUs (Intel Xeon).", "Our DFT code, r²SCAN+rVV10+SOC single point with band energies (9 atoms, 105 k-points, bands at 12 k-points): 29 s on 16 vCPUs (Intel Xeon).", "Together these used 2.1 vCPU-hours."]}}